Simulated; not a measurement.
{"formula": "Sr2CoO4", "space_group": "C2/m", "property": "magnetic ground state among collinear orders", "method": {"name": "r²SCAN+U (U = 2.3 eV on Co)", "program": "dft", "known_error": "On oxides and halides with a U in our tests, it told rightly whether a magnet has a net moment or is an antiferromagnet in 158 of 184, missed measured ordered moments by 0.3 μB on average, and gave an order to 10 of 11 that really have none. Its competing phases and elements may have used any of our builds. Put on one zero, their energies agreed within 0.13 meV per atom in nine of ten, but about one magnetic run in fifty ended in another state."}, "notes": ["The moments are spins alone, and a site's is that within a sphere whose radius is about 0.4 of its atom's shortest bond.", "A label such as Co1 counts that element's sites, in the structure's order.", "The polarisation is averaged over about 0.1 eV."], "caution": "Some of these results are doubtful; see the notes after them.", "structure": {"cell": {"a": 12.921, "b": 3.905, "c": 7.62, "beta": 107.19}, "sites": [["Sr", "4i", 0.3586, 0, 0.1753], ["Sr", "4i", 0.3583, 0, 0.683], ["Co", "2a", 0, 0, 0], ["Co", "2c", 0, 0, 0.5], ["O", "2b", 0, 0.5, 0], ["O", "2d", 0, 0.5, 0.5], ["O", "4i", 0.0005, 0, 0.766], ["O", "4i", 0.1528, 0, 0.5751], ["O", "4i", 0.1599, 0, 0.0818]], "relaxed_in": "r²SCAN+U (U = 2.3 eV on Co)", "starting_structure": "a calculated one from the Materials Project"}, "values": {"magnetic_order": "ferromagnetic", "kind_of_order_is_decided_in_this_method": false, "net_moment_μB_per_formula_unit": 3.0, "magnetisation_T": 0.38, "site_moments_μB": {"Co1": 2.19, "Co2": 2.69, "O2": 0.03, "O3": 0.18, "O4": 0.17, "O5": -0.06}, "spin_polarisation_at_fermi_level_percent": 100, "whole_band_gap_of_the_insulating_spin_eV": 1.1, "list_of_orders": [{"order": "parallel spins", "energy_meV_per_magnetic_atom": 0}, {"order": "spins opposed in none of the Co1–Co2 pairs at 3.81 Å, none of the Co1–Co1 pairs at 3.91 Å, none of the Co2–Co2 pairs at 3.91 Å, all of the Co1–Co2 pairs at 6.75 Å and all of the Co1–Co1 pairs at 6.75 Å", "energy_meV_per_magnetic_atom": 0.5}, {"order": "spins opposed in half of the Co1–Co2 pairs at 3.81 Å, none of the Co1–Co1 pairs at 3.91 Å, none of the Co2–Co2 pairs at 3.91 Å, half of the Co1–Co2 pairs at 6.75 Å and all of the Co1–Co1 pairs at 6.75 Å", "energy_meV_per_magnetic_atom": 6.0}, {"order": "spins opposed in all of the Co1–Co2 pairs at 3.81 Å, all of the Co1–Co1 pairs at 3.91 Å, all of the Co2–Co2 pairs at 3.91 Å, half of the Co1–Co2 pairs at 6.75 Å and half of the Co1–Co1 pairs at 6.75 Å", "energy_meV_per_magnetic_atom": 178}]}, "ground_state": {"method": "r²SCAN+U", "program": "dft", "energy_above_hull_meV_per_atom": 6}, "notes_on_the_results": {"notes": ["By their coarse meshes of k-points, the list's energies can be several meV off.", "Another structure of this formula, one from the Materials Project in space group C2/m too but with its atoms arranged differently, lies 5 meV per atom below the crystal.", "The magnetic order is undecided, since the lowest states are too close to rank with confidence. One of them has opposed spins and no net moment, and the values are for another. The pairs that O bridges at over 140° are Co–O–Co at 3.81 Å (180°) and 3.91 Å (180°).", "No state is clearly lower than this one, of those found from 12 collinear starts. The list's distances and energies, per Co, are from rougher runs with fewer k-points, on the structure relaxed from parallel spins. With the two compared states relaxed and with the full k-points, the best other state lies 0.3 meV per Co lower. That is so slight that parallel spins are shown by convention. The list leaves out further states, from +6.2 up.", "The electrons with a U may settle in several states, and this is the lowest that a search found in this cell.", "It is a half-metal, with its gap in the minority spin.", "The crystal comes out as a metal with its U, which suits insulators: a U favours moments, and an order of charges or orbitals that would open a gap can be missed."]}}